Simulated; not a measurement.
{"formula": "CaFe4Si6", "space_group": "I-42m", "property": "magnetic ground state among collinear orders", "method": {"name": "r²SCAN", "program": "dft", "known_error": "On insulators without a U in our tests, it told rightly whether a magnet has a net moment or is an antiferromagnet in 124 of 135, missed measured ordered moments by 0.4 μB on average, and gave an order to 9 of 22 that really have none. Its competing phases and elements may have used any of our builds. Put on one zero, their energies agreed within 0.13 meV per atom in nine of ten, but about one magnetic run in fifty ended in another state."}, "notes": ["The moments are spins alone, and a site's is that within a sphere whose radius is about 0.4 of its atom's shortest bond.", "r²SCAN puts the magnetic metals Cr, Fe and Co too low in energy beside many of their compounds, so one that has been made can seem unstable, most of all where that element is among its competing phases."], "caution": "Some of these results are doubtful; see the notes after them.", "structure": {"cell": {"a": 6.032, "c": 8.43}, "sites": [["Ca", "2a", 0, 0, 0], ["Fe", "8i", 0.1591, 0.1591, 0.411], ["Si", "4c", 0, 0.5, 0], ["Si", "8i", 0.1849, 0.1849, 0.7035]], "relaxed_in": "r²SCAN", "starting_structure": "a calculated one from the Alexandria database"}, "values": {"magnetic_order": "antiferromagnetic", "kind_of_order_is_decided_in_this_method": true, "net_moment_μB_per_formula_unit": 0.0, "site_moments_μB": {"Fe": [0.96, -0.96]}, "list_of_orders": [{"order": "the ground state's order (spins opposed in half of the Fe–Fe pairs at 2.42 Å, all at 2.71 Å, half at 4.20 Å and none at 4.47 Å)", "energy_meV_per_magnetic_atom": -25}, {"order": "spins opposed in none of the Fe–Fe pairs at 2.42 Å, none at 2.71 Å, half at 4.20 Å and half at 4.47 Å", "energy_meV_per_magnetic_atom": -16.1}, {"order": "spins opposed in all of the Fe–Fe pairs at 2.71 Å and none at 4.47 Å (1.1 μB on only half of the Fe)", "energy_meV_per_magnetic_atom": -14.7}, {"order": "spins opposed in none of the Fe–Fe pairs at 2.42 Å, none at 2.71 Å, all at 4.20 Å and all at 4.47 Å", "energy_meV_per_magnetic_atom": -2.1}, {"order": "parallel spins (0.6 μB on Fe)", "energy_meV_per_magnetic_atom": 0}, {"order": "spins opposed in all of the Fe–Fe pairs at 2.42 Å, none at 2.71 Å, all at 4.20 Å and none at 4.47 Å (0.8 μB on Fe)", "energy_meV_per_magnetic_atom": 8.1}]}, "ground_state": {"method": "r²SCAN", "program": "dft", "energy_above_hull_meV_per_atom": 164}, "notes_on_the_results": {"notes": ["By their coarse meshes of k-points, the list's energies can be several meV off.", "Spins are opposed in half of the Fe–Fe pairs at 2.44 Å and in all at 2.71 Å. The spins form (100) layers 1.1 to 1.9 Å apart, two up and two down.", "This is the lowest state found from 16 collinear starts. The list's distances and energies, per Fe, are from rougher runs with fewer k-points, on the structure relaxed from parallel spins. With the two compared states relaxed and with the full k-points, this state lies 36 meV per Fe below parallel spins. The list leaves out further states, from −0.4 up.", "In its magnetic order, a distortion strains the crystal by up to 0.4% and shifts atoms by up to 0.06 Å, which is averaged out in the structure that is given.", "Calculated moments can open a gap as narrow as this crystal's in one that is really a metal, as r²SCAN's do in TaSe₂, though a real gap may also be wider."]}}